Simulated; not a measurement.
{"material": "amorphous Hf₀.₇Mg₀.₃O₁.₇ on 4H-SiC", "family": "amorphous insulators on GaN and silicon carbide", "design": {"channel": "4H-SiC", "host": "Hf", "guest": "Mg", "share": 0.3, "nitrogen": 0}, "what": "one periodic stack of amorphous Hf₀.₇Mg₀.₃O₁.₇ and 4H-SiC(0001), with two interfaces", "formula": "Hf26Mg11C120H24O75Si120", "method": "Quenched from the melt with the learned potential PET-MAD, and partly relaxed in r²SCAN with the channel's inner planes held. The barriers use this stack's line-up, HSE06 edges for the channel, and dielectric-dependent PBE0 edges for the vibrating glass. The channel is two mirrored halves, whose backs are capped with hydrogen and face each other across a gap.", "check_against_measurements": {"summary": "Barriers for holes were compared with 18 photoemission values from three groups, mostly of simple oxides on GaN. A change of insulator within one group's values was 0.63 eV off, against 1.03 eV for predicting no change, but among the metal oxides alone it was hardly better than predicting no change. Barriers for electrons failed the same check (1.6 eV off, no better than no change), and oxynitrides, the interface's own dipole and the other properties are unchecked.", "properties": {"barrier for holes": {"bar": "missed, with an error in a change of 0.63 eV, where 0.5 was allowed and predicting no change gives 1.03", "least_change_taken_as_resolved": "0.65 eV"}}, "failed": {"barrier for electrons": "an error in a change of 1.63 eV, against a bar of 0.50 and 1.60 for predicting no change"}}, "known_limit": "Against 12 measured cases on GaN and SiC, ten of this method's conduction edges were within about 0.8 eV, as often high as low. MgO's was about 3 eV too low, and that of an oxide of Al and Ti 1.5 eV too high. So a change in the barrier for electrons between insulators was no better than predicting none.", "caveats": ["By our own rule, a cell is partly crystallised if its cations' strongest Bragg peak is over half a perfect crystal's. Glassy ones have 0.15 to 0.4 of it, and some lie between.", "The hybrid's gaps of these glasses can miss those of real films by about 2 eV either way. Silica's is 9.9 eV against a measured 8.9 (Afanas'ev and Stesmans, 2000), and MgO's barriers on GaN are 2.3 eV for holes and 0.1 for electrons, against a measured 1.2 and 2.8 (Supardan and colleagues, 2019)."], "against_photoemission": "This very pair wasn't compared. In the check's HfO₂ on 4H-SiC, the insulator's conduction edge over the channel's valence edge is 0.23 eV above one group's measured value, and the barrier for holes is 0.57 eV above one group's measured value. This design may miss by another amount.", "quench_ps": 14.1, "partly_crystallised": false, "strongest_bragg_peak_of_the_cations": 0.286, "barriers_ev": {"electrons": 1.127, "holes": 1.825}, "r2scan_gap_at_one_k_point_ev": 2.66, "largest_force_left_ev_angstrom": 0.053, "structure_from_learned_potential": {"lattice_angstrom": [[9.228, 5.328, 0.0], [-9.228, 5.328, 0.0], [0.0, 0.0, 43.895]], "sites_fractional": [["Si", 0.0011, 0.501, 0.624], ["Si", 0.1661, 0.8319, 0.6236], ["Si", 0.0002, 0.0012, 0.6245], ["Si", 0.1712, 0.3348, 0.6249], ["Si", 0.3349, 0.6687, 0.6242], ["Si", 0.3325, 0.1647, 0.6232], ["Si", 0.5015, 0.5035, 0.6238], ["Si", 0.6691, 0.8375, 0.6257], ["Si", 0.4997, 0.9995, 0.6254], ["Si", 0.666, 0.3343, 0.6237], ["Si", 0.8317, 0.667, 0.6245], ["Si", 0.8364, 0.1685, 0.6261], ["C", 0.1676, 0.6662, 0.6099], ["C", 0.3341, 0.9978, 0.6098], ["C", 0.1663, 0.1667, 0.6101], ["C", 0.3347, 0.5026, 0.61], ["C", 0.5018, 0.8349, 0.6108], ["C", 0.5003, 0.3349, 0.6098], ["C", 0.6674, 0.6705, 0.6103], ["C", 0.8342, 0.0025, 0.6108], ["C", 0.668, 0.1667, 0.6113], ["C", 0.8337, 0.5003, 0.6101], ["C", 0.0001, 0.8342, 0.6102], ["C", 0.0018, 0.3337, 0.6111], ["Si", 0.1668, 0.6664, 0.5668], ["Si", 0.3336, 0.9993, 0.5669], ["Si", 0.1663, 0.1666, 0.567], ["Si", 0.3335, 0.5005, 0.567], ["Si", 0.5004, 0.8336, 0.5673], ["Si", 0.5001, 0.3338, 0.5668], ["Si", 0.6668, 0.6677, 0.5671], ["Si", 0.8333, 0.0005, 0.5673], ["Si", 0.6669, 0.1664, 0.5674], ["Si", 0.8333, 0.5, 0.567], ["Si", 0.9999, 0.8336, 0.5671], ["Si", 0.0, 0.333, 0.5674], ["C", 0.1667, 0.5, 0.5527], ["C", 0.3333, 0.8333, 0.5527], ["C", 0.1667, 1.0, 0.5527], ["C", 0.3333, 0.3333, 0.5527], ["C", 0.5, 0.6667, 0.5527], ["C", 0.5, 0.1667, 0.5527], ["C", 0.6667, 0.5, 0.5527], ["C", 0.8333, 0.8333, 0.5527], ["C", 0.6667, 1.0, 0.5527], ["C", 0.8333, 0.3333, 0.5527], ["C", 0.0, 0.6667, 0.5527], ["C", 0.0, 0.1667, 0.5527], ["Si", 0.1667, 0.5, 0.5096], ["Si", 0.3333, 0.8333, 0.5096], ["Si", 0.1667, 1.0, 0.5096], ["Si", 0.3333, 0.3333, 0.5096], ["Si", 0.5, 0.6667, 0.5096], ["Si", 0.5, 0.1667, 0.5096], ["Si", 0.6667, 0.5, 0.5096], ["Si", 0.8333, 0.8333, 0.5096], ["Si", 0.6667, 1.0, 0.5096], ["Si", 0.8333, 0.3333, 0.5096], ["Si", 0.0, 0.6667, 0.5096], ["Si", 0.0, 0.1667, 0.5096], ["C", 0.1667, 0.6667, 0.4952], ["C", 0.3333, 0.0, 0.4952], ["C", 0.1667, 0.1667, 0.4952], ["C", 0.3333, 0.5, 0.4952], ["C", 0.5, 0.8333, 0.4952], ["C", 0.5, 0.3333, 0.4952], ["C", 0.6667, 0.6667, 0.4952], ["C", 0.8333, 0.0, 0.4952], ["C", 0.6667, 0.1667, 0.4952], ["C", 0.8333, 0.5, 0.4952], ["C", 0.0, 0.8333, 0.4952], ["C", 0.0, 0.3333, 0.4952], ["Si", 0.1667, 0.6667, 0.4522], ["Si", 0.3333, 0.0, 0.4522], ["Si", 0.1667, 0.1667, 0.4522], ["Si", 0.3333, 0.5, 0.4522], ["Si", 0.5, 0.8333, 0.4522], ["Si", 0.5, 0.3333, 0.4522], ["Si", 0.6667, 0.6667, 0.4522], ["Si", 0.8333, 0.0, 0.4522], ["Si", 0.6667, 0.1667, 0.4522], ["Si", 0.8333, 0.5, 0.4522], ["Si", 0.0, 0.8333, 0.4522], ["Si", 0.0, 0.3333, 0.4522], ["C", 1.0, 0.5, 0.438], ["C", 0.1667, 0.8333, 0.438], ["C", 0.0, 0.0, 0.438], ["C", 0.1667, 0.3333, 0.438], ["C", 0.3333, 0.6667, 0.438], ["C", 0.3333, 0.1667, 0.438], ["C", 0.5, 0.5, 0.438], ["C", 0.6667, 0.8333, 0.438], ["C", 0.5, 1.0, 0.438], ["C", 0.6667, 0.3333, 0.438], ["C", 0.8333, 0.6667, 0.438], ["C", 0.8333, 0.1667, 0.438], ["Si", 1.0, 0.5, 0.3949], ["Si", 0.1667, 0.8333, 0.3949], ["Si", 0.0, 0.0, 0.3949], ["Si", 0.1667, 0.3333, 0.3949], ["Si", 0.3333, 0.6667, 0.3949], ["Si", 0.3333, 0.1667, 0.3949], ["Si", 0.5, 0.5, 0.3949], ["Si", 0.6667, 0.8333, 0.3949], ["Si", 0.5, 1.0, 0.3949], ["Si", 0.6667, 0.3333, 0.3949], ["Si", 0.8333, 0.6667, 0.3949], ["Si", 0.8333, 0.1667, 0.3949], ["C", 0.1667, 0.6667, 0.3805], ["C", 0.3333, 0.0, 0.3805], ["C", 0.1667, 0.1667, 0.3805], ["C", 0.3333, 0.5, 0.3805], ["C", 0.5, 0.8333, 0.3805], ["C", 0.5, 0.3333, 0.3805], ["C", 0.6667, 0.6667, 0.3805], ["C", 0.8333, 0.0, 0.3805], ["C", 0.6667, 0.1667, 0.3805], ["C", 0.8333, 0.5, 0.3805], ["C", 0.0, 0.8333, 0.3805], ["C", 0.0, 0.3333, 0.3805], ["H", 0.1667, 0.6667, 0.3561], ["H", 0.3333, 0.0, 0.3561], ["H", 0.1667, 0.1667, 0.3561], ["H", 0.3333, 0.5, 0.3561], ["H", 0.5, 0.8333, 0.3561], ["H", 0.5, 0.3333, 0.3561], ["H", 0.6667, 0.6667, 0.3561], ["H", 0.8333, 0.0, 0.3561], ["H", 0.6667, 0.1667, 0.3561], ["H", 0.8333, 0.5, 0.3561], ["H", 0.0, 0.8333, 0.3561], ["H", 0.0, 0.3333, 0.3561], ["Si", 0.9972, 0.5, 0.999], ["Si", 0.1637, 0.8308, 0.9997], ["Si", 0.9982, 0.0007, 0.9994], ["Si", 0.1655, 0.3325, 0.9991], ["Si", 0.3308, 0.6665, 0.9995], ["Si", 0.3325, 0.167, 0.9992], ["Si", 0.4979, 0.4984, 0.9994], ["Si", 0.6643, 0.8317, 0.9991], ["Si", 0.4974, 0.9974, 0.9996], ["Si", 0.6643, 0.3316, 0.9996], ["Si", 0.8294, 0.6628, 0.9993], ["Si", 0.8297, 0.1634, 0.9996], ["C", 0.1643, 0.6656, 0.0141], ["C", 0.3314, 0.9991, 0.0133], ["C", 0.1661, 0.1666, 0.0136], ["C", 0.331, 0.4993, 0.0134], ["C", 0.4983, 0.8325, 0.0138], ["C", 0.498, 0.332, 0.014], ["C", 0.6644, 0.6651, 0.0136], ["C", 0.8317, 0.9986, 0.0141], ["C", 0.664, 0.1641, 0.0137], ["C", 0.8306, 0.4979, 0.014], ["C", 0.9976, 0.8322, 0.0132], ["C", 0.9982, 0.332, 0.0128], ["Si", 0.1662, 0.6665, 0.0572], ["Si", 0.3331, 0.9999, 0.0571], ["Si", 0.1668, 0.1669, 0.0571], ["Si", 0.3328, 0.4998, 0.057], ["Si", 0.4998, 0.8333, 0.0571], ["Si", 0.4996, 0.3332, 0.0572], ["Si", 0.6663, 0.6664, 0.057], ["Si", 0.8331, 0.9997, 0.0572], ["Si", 0.6661, 0.166, 0.0572], ["Si", 0.8328, 0.4997, 0.0571], ["Si", 0.9995, 0.8331, 0.0569], ["Si", 0.9998, 0.3332, 0.0568], ["C", 0.1667, 0.5, 0.0716], ["C", 0.3333, 0.8333, 0.0716], ["C", 0.1667, 1.0, 0.0716], ["C", 0.3333, 0.3333, 0.0716], ["C", 0.5, 0.6667, 0.0716], ["C", 0.5, 0.1667, 0.0716], ["C", 0.6667, 0.5, 0.0716], ["C", 0.8333, 0.8333, 0.0716], ["C", 0.6667, 1.0, 0.0716], ["C", 0.8333, 0.3333, 0.0716], ["C", 0.0, 0.6667, 0.0716], ["C", 0.0, 0.1667, 0.0716], ["Si", 0.1667, 0.5, 0.1147], ["Si", 0.3333, 0.8333, 0.1147], ["Si", 0.1667, 1.0, 0.1147], ["Si", 0.3333, 0.3333, 0.1147], ["Si", 0.5, 0.6667, 0.1147], ["Si", 0.5, 0.1667, 0.1147], ["Si", 0.6667, 0.5, 0.1147], ["Si", 0.8333, 0.8333, 0.1147], ["Si", 0.6667, 1.0, 0.1147], ["Si", 0.8333, 0.3333, 0.1147], ["Si", 0.0, 0.6667, 0.1147], ["Si", 0.0, 0.1667, 0.1147], ["C", 0.1667, 0.6667, 0.1291], ["C", 0.3333, 0.0, 0.1291], ["C", 0.1667, 0.1667, 0.1291], ["C", 0.3333, 0.5, 0.1291], ["C", 0.5, 0.8333, 0.1291], ["C", 0.5, 0.3333, 0.1291], ["C", 0.6667, 0.6667, 0.1291], ["C", 0.8333, 0.0, 0.1291], ["C", 0.6667, 0.1667, 0.1291], ["C", 0.8333, 0.5, 0.1291], ["C", 0.0, 0.8333, 0.1291], ["C", 0.0, 0.3333, 0.1291], ["Si", 0.1667, 0.6667, 0.1721], ["Si", 0.3333, 0.0, 0.1721], ["Si", 0.1667, 0.1667, 0.1721], ["Si", 0.3333, 0.5, 0.1721], ["Si", 0.5, 0.8333, 0.1721], ["Si", 0.5, 0.3333, 0.1721], ["Si", 0.6667, 0.6667, 0.1721], ["Si", 0.8333, 0.0, 0.1721], ["Si", 0.6667, 0.1667, 0.1721], ["Si", 0.8333, 0.5, 0.1721], ["Si", 0.0, 0.8333, 0.1721], ["Si", 0.0, 0.3333, 0.1721], ["C", 1.0, 0.5, 0.1863], ["C", 0.1667, 0.8333, 0.1863], ["C", 0.0, 0.0, 0.1863], ["C", 0.1667, 0.3333, 0.1863], ["C", 0.3333, 0.6667, 0.1863], ["C", 0.3333, 0.1667, 0.1863], ["C", 0.5, 0.5, 0.1863], ["C", 0.6667, 0.8333, 0.1863], ["C", 0.5, 1.0, 0.1863], ["C", 0.6667, 0.3333, 0.1863], ["C", 0.8333, 0.6667, 0.1863], ["C", 0.8333, 0.1667, 0.1863], ["Si", 1.0, 0.5, 0.2294], ["Si", 0.1667, 0.8333, 0.2294], ["Si", 0.0, 0.0, 0.2294], ["Si", 0.1667, 0.3333, 0.2294], ["Si", 0.3333, 0.6667, 0.2294], ["Si", 0.3333, 0.1667, 0.2294], ["Si", 0.5, 0.5, 0.2294], ["Si", 0.6667, 0.8333, 0.2294], ["Si", 0.5, 1.0, 0.2294], ["Si", 0.6667, 0.3333, 0.2294], ["Si", 0.8333, 0.6667, 0.2294], ["Si", 0.8333, 0.1667, 0.2294], ["C", 0.1667, 0.6667, 0.2438], ["C", 0.3333, 0.0, 0.2438], ["C", 0.1667, 0.1667, 0.2438], ["C", 0.3333, 0.5, 0.2438], ["C", 0.5, 0.8333, 0.2438], ["C", 0.5, 0.3333, 0.2438], ["C", 0.6667, 0.6667, 0.2438], ["C", 0.8333, 0.0, 0.2438], ["C", 0.6667, 0.1667, 0.2438], ["C", 0.8333, 0.5, 0.2438], ["C", 0.0, 0.8333, 0.2438], ["C", 0.0, 0.3333, 0.2438], ["H", 0.1667, 0.6667, 0.2682], ["H", 0.3333, 0.0, 0.2682], ["H", 0.1667, 0.1667, 0.2682], ["H", 0.3333, 0.5, 0.2682], ["H", 0.5, 0.8333, 0.2682], ["H", 0.5, 0.3333, 0.2682], ["H", 0.6667, 0.6667, 0.2682], ["H", 0.8333, 0.0, 0.2682], ["H", 0.6667, 0.1667, 0.2682], ["H", 0.8333, 0.5, 0.2682], ["H", 0.0, 0.8333, 0.2682], ["H", 0.0, 0.3333, 0.2682], ["O", 0.8447, 0.1743, 0.6647], ["O", 0.0029, 0.6001, 0.8439], ["O", 0.3462, 0.8324, 0.8521], ["O", 0.0029, 0.5027, 0.6619], ["O", 0.8278, 0.6599, 0.9618], ["O", 0.6281, 0.1172, 0.9063], ["Mg", 0.9909, 0.8246, 0.6825], ["Hf", 0.9515, 0.6168, 0.93], ["O", 0.5467, 0.7823, 0.7814], ["O", 0.8804, 0.5401, 0.7743], ["O", 0.5713, 0.2795, 0.7737], ["O", 0.0016, 0.0095, 0.9618], ["Hf", 0.8977, 0.3905, 0.8652], ["O", 0.1836, 0.505, 0.7098], ["O", 0.3279, 0.6778, 0.9624], ["O", 0.8786, 0.8534, 0.7162], ["O", 0.2503, 0.7976, 0.7846], ["Hf", 0.9042, 0.8898, 0.8748], ["O", 0.2488, 0.5364, 0.7801], ["Hf", 0.5216, 0.6013, 0.762], ["O", 0.3351, 0.1528, 0.6595], ["O", 0.2789, 0.3536, 0.735], ["O", 0.0857, 0.2426, 0.7863], ["Hf", 0.5171, 0.1795, 0.9325], ["O", 0.9685, 0.8124, 0.9134], ["Hf", 0.5524, 0.0007, 0.8666], ["O", 0.4928, 0.9946, 0.9607], ["Mg", 0.0849, 0.2402, 0.8697], ["O", 0.6718, 0.8565, 0.6637], ["O", 0.1657, 0.8317, 0.9615], ["Hf", 0.8499, 0.6659, 0.744], ["O", 0.1591, 0.1721, 0.9082], ["O", 0.9283, 0.3458, 0.7318], ["O", 0.6769, 0.9624, 0.7218], ["O", 0.4664, 0.6477, 0.7163], ["O", 0.0572, 0.362, 0.8384], ["O", 0.3348, 0.8204, 0.7161], ["O", 0.4668, 0.1304, 0.8505], ["O", 0.8258, 0.509, 0.7111], ["Mg", 0.7666, 0.3404, 0.7548], ["Mg", 0.6615, 0.9815, 0.9349], ["Hf", 0.1145, 0.3829, 0.7497], ["O", 0.3553, 0.0693, 0.7275], ["O", 0.6536, 0.3191, 0.9625], ["Mg", 0.6673, 0.001, 0.7696], ["O", 0.6422, 0.5727, 0.7312], ["Hf", 0.0117, 0.0407, 0.7661], ["O", 0.825, 0.1538, 0.9618], ["O", 0.0017, 0.1414, 0.7282], ["O", 0.6893, 0.7221, 0.8928], ["O", 0.4866, 0.4881, 0.9622], ["Hf", 0.4746, 0.1563, 0.6905], ["Hf", 0.6179, 0.2096, 0.8128], ["O", 0.0652, 0.7519, 0.7192], ["Mg", 0.7912, 0.7966, 0.936], ["Hf", 0.2517, 0.4047, 0.8162], ["O", 0.225, 0.088, 0.7715], ["Hf", 0.859, 0.0104, 0.6966], ["O", 0.8323, 0.9882, 0.7883], ["O", 0.9391, 0.0589, 0.8507], ["O", 0.3336, 0.1671, 0.9609], ["O", 0.6067, 0.858, 0.8467], ["O", 0.7761, 0.2118, 0.7863], ["Hf", 0.3884, 0.7758, 0.8109], ["O", 0.4152, 0.4132, 0.7861], ["Hf", 0.5089, 0.831, 0.6957], ["O", 0.8345, 0.7574, 0.8384], ["Mg", 0.1497, 0.7728, 0.8661], ["O", 0.3368, 0.6779, 0.6625], ["Mg", 0.6614, 0.5099, 0.688], ["O", 0.3251, 0.9999, 0.9114], ["O", 0.8251, 0.6651, 0.6613], ["O", 0.6636, 0.3327, 0.6617], ["O", 0.1452, 0.6868, 0.9067], ["O", 0.5254, 0.9939, 0.8044], ["Hf", 0.3437, 0.3675, 0.9312], ["O", 0.9885, 0.9933, 0.6621], ["O", 0.8406, 0.9907, 0.9122], ["O", 0.4513, 0.2892, 0.9054], ["O", 0.9936, 0.5091, 0.9621], ["O", 0.7163, 0.6613, 0.7846], ["Hf", 0.1648, 0.6684, 0.6922], ["O", 0.4644, 0.3324, 0.7065], ["Hf", 0.3408, 0.4496, 0.6936], ["Mg", 0.8958, 0.1644, 0.8177], ["O", 0.7447, 0.1801, 0.848], ["O", 0.1913, 0.3416, 0.6617], ["O", 0.7332, 0.4102, 0.8339], ["O", 0.6652, 0.8352, 0.9621], ["O", 0.3909, 0.5968, 0.8357], ["Hf", 0.5013, 0.6821, 0.8786], ["O", 0.8408, 0.4717, 0.8995], ["O", 0.6565, 0.2127, 0.7146], ["O", 0.5045, 0.5108, 0.6612], ["O", 0.1541, 0.8151, 0.661], ["O", 0.2642, 0.2672, 0.8475], ["Hf", 0.8378, 0.3441, 0.6923], ["O", 0.4981, 0.9977, 0.6636], ["O", 0.1652, 0.3238, 0.9606], ["O", 0.9788, 0.3001, 0.898], ["O", 0.124, 0.945, 0.8638], ["Hf", 0.315, 0.8083, 0.9324], ["Mg", 0.7175, 0.8156, 0.8132], ["Hf", 0.8525, 0.6019, 0.8162], ["O", 0.0068, 0.8446, 0.7689], ["Hf", 0.3974, 0.2593, 0.7526], ["O", 0.4883, 0.8374, 0.9043], ["Mg", 0.1442, 0.9846, 0.936], ["Hf", 0.3029, 0.1325, 0.8727], ["O", 0.3559, 0.5053, 0.9009], ["Hf", 0.2099, 0.8909, 0.7522], ["Hf", 0.9812, 0.1772, 0.9321]]}, "structure_after_r2scan": {"lattice_angstrom": [[9.228, 5.328, 0.0], [-9.228, 5.328, 0.0], [0.0, 0.0, 43.895]], "sites_fractional": [["Si", 0.0006, 0.5008, 0.6242], ["Si", 0.1665, 0.8321, 0.6241], ["Si", 0.0, 0.0009, 0.6247], ["Si", 0.1701, 0.3342, 0.6247], ["Si", 0.3348, 0.6682, 0.6241], ["Si", 0.3328, 0.1658, 0.6239], ["Si", 0.5009, 0.5025, 0.6241], ["Si", 0.6689, 0.8367, 0.6257], ["Si", 0.4996, 0.9995, 0.6257], ["Si", 0.6661, 0.3344, 0.624], ["Si", 0.8328, 0.6682, 0.6252], ["Si", 0.8364, 0.1682, 0.6262], ["C", 0.1675, 0.6662, 0.61], ["C", 0.334, 0.9988, 0.6103], ["C", 0.1663, 0.1663, 0.6102], ["C", 0.3345, 0.502, 0.61], ["C", 0.5017, 0.8348, 0.6109], ["C", 0.5002, 0.3347, 0.61], ["C", 0.6675, 0.6697, 0.6106], ["C", 0.8341, 0.002, 0.6109], ["C", 0.6679, 0.1667, 0.6115], ["C", 0.8337, 0.501, 0.6105], ["C", 0.0005, 0.8343, 0.6105], ["C", 0.0012, 0.3337, 0.611], ["Si", 0.1667, 0.6663, 0.5669], ["Si", 0.3334, 0.9995, 0.5672], ["Si", 0.1663, 0.1663, 0.5672], ["Si", 0.3335, 0.5004, 0.567], ["Si", 0.5004, 0.8336, 0.5674], ["Si", 0.5, 0.3336, 0.567], ["Si", 0.6668, 0.6675, 0.5674], ["Si", 0.8333, 0.0004, 0.5674], ["Si", 0.6669, 0.1663, 0.5676], ["Si", 0.8332, 0.5002, 0.5672], ["Si", 1.0, 0.8336, 0.5673], ["Si", 0.9999, 0.333, 0.5674], ["C", 0.1667, 0.5, 0.5527], ["C", 0.3333, 0.8333, 0.5527], ["C", 0.1667, 1.0, 0.5527], ["C", 0.3333, 0.3333, 0.5527], ["C", 0.5, 0.6667, 0.5527], ["C", 0.5, 0.1667, 0.5527], ["C", 0.6667, 0.5, 0.5527], ["C", 0.8333, 0.8333, 0.5527], ["C", 0.6667, 1.0, 0.5527], ["C", 0.8333, 0.3333, 0.5527], ["C", 0.0, 0.6667, 0.5527], ["C", 0.0, 0.1667, 0.5527], ["Si", 0.1667, 0.5, 0.5096], ["Si", 0.3333, 0.8333, 0.5096], ["Si", 0.1667, 1.0, 0.5096], ["Si", 0.3333, 0.3333, 0.5096], ["Si", 0.5, 0.6667, 0.5096], ["Si", 0.5, 0.1667, 0.5096], ["Si", 0.6667, 0.5, 0.5096], ["Si", 0.8333, 0.8333, 0.5096], ["Si", 0.6667, 1.0, 0.5096], ["Si", 0.8333, 0.3333, 0.5096], ["Si", 0.0, 0.6667, 0.5096], ["Si", 0.0, 0.1667, 0.5096], ["C", 0.1667, 0.6667, 0.4952], ["C", 0.3333, 0.0, 0.4952], ["C", 0.1667, 0.1667, 0.4952], ["C", 0.3333, 0.5, 0.4952], ["C", 0.5, 0.8333, 0.4952], ["C", 0.5, 0.3333, 0.4952], ["C", 0.6667, 0.6667, 0.4952], ["C", 0.8333, 0.0, 0.4952], ["C", 0.6667, 0.1667, 0.4952], ["C", 0.8333, 0.5, 0.4952], ["C", 0.0, 0.8333, 0.4952], ["C", 0.0, 0.3333, 0.4952], ["Si", 0.1667, 0.6667, 0.4522], ["Si", 0.3333, 0.0, 0.4522], ["Si", 0.1667, 0.1667, 0.4522], ["Si", 0.3333, 0.5, 0.4522], ["Si", 0.5, 0.8333, 0.4522], ["Si", 0.5, 0.3333, 0.4522], ["Si", 0.6667, 0.6667, 0.4522], ["Si", 0.8333, 0.0, 0.4522], ["Si", 0.6667, 0.1667, 0.4522], ["Si", 0.8333, 0.5, 0.4522], ["Si", 0.0, 0.8333, 0.4522], ["Si", 0.0, 0.3333, 0.4522], ["C", 1.0, 0.5, 0.438], ["C", 0.1667, 0.8333, 0.438], ["C", 0.0, 0.0, 0.438], ["C", 0.1667, 0.3333, 0.438], ["C", 0.3333, 0.6667, 0.438], ["C", 0.3333, 0.1667, 0.438], ["C", 0.5, 0.5, 0.438], ["C", 0.6667, 0.8333, 0.438], ["C", 0.5, 1.0, 0.438], ["C", 0.6667, 0.3333, 0.438], ["C", 0.8333, 0.6667, 0.438], ["C", 0.8333, 0.1667, 0.438], ["Si", 1.0, 0.5, 0.3949], ["Si", 0.1667, 0.8333, 0.3949], ["Si", 0.0, 0.0, 0.3949], ["Si", 0.1667, 0.3333, 0.3949], ["Si", 0.3333, 0.6667, 0.3949], ["Si", 0.3333, 0.1667, 0.3949], ["Si", 0.5, 0.5, 0.3949], ["Si", 0.6667, 0.8333, 0.3949], ["Si", 0.5, 1.0, 0.3949], ["Si", 0.6667, 0.3333, 0.3949], ["Si", 0.8333, 0.6667, 0.3949], ["Si", 0.8333, 0.1667, 0.3949], ["C", 0.1667, 0.6667, 0.3805], ["C", 0.3333, 0.0, 0.3805], ["C", 0.1667, 0.1667, 0.3805], ["C", 0.3333, 0.5, 0.3805], ["C", 0.5, 0.8333, 0.3805], ["C", 0.5, 0.3333, 0.3805], ["C", 0.6667, 0.6667, 0.3805], ["C", 0.8333, 0.0, 0.3805], ["C", 0.6667, 0.1667, 0.3805], ["C", 0.8333, 0.5, 0.3805], ["C", 0.0, 0.8333, 0.3805], ["C", 0.0, 0.3333, 0.3805], ["H", 0.1667, 0.6667, 0.3561], ["H", 0.3333, 0.0, 0.3561], ["H", 0.1667, 0.1667, 0.3561], ["H", 0.3333, 0.5, 0.3561], ["H", 0.5, 0.8333, 0.3561], ["H", 0.5, 0.3333, 0.3561], ["H", 0.6667, 0.6667, 0.3561], ["H", 0.8333, 0.0, 0.3561], ["H", 0.6667, 0.1667, 0.3561], ["H", 0.8333, 0.5, 0.3561], ["H", 0.0, 0.8333, 0.3561], ["H", 0.0, 0.3333, 0.3561], ["Si", 0.9982, 0.5003, 0.9992], ["Si", 0.1648, 0.8307, 0.9998], ["Si", 0.9991, 0.0003, 0.9995], ["Si", 0.1662, 0.3322, 0.9992], ["Si", 0.3316, 0.6666, 0.9998], ["Si", 0.3336, 0.1669, 0.9994], ["Si", 0.4986, 0.4982, 0.9996], ["Si", 0.6653, 0.8316, 0.9994], ["Si", 0.4985, 0.9974, 0.9999], ["Si", 0.665, 0.3314, 0.9998], ["Si", 0.8306, 0.6627, 0.9994], ["Si", 0.831, 0.1635, 0.9997], ["C", 0.165, 0.6655, 0.0143], ["C", 0.3323, 0.9991, 0.0135], ["C", 0.167, 0.1665, 0.0138], ["C", 0.3316, 0.4993, 0.0135], ["C", 0.4992, 0.8324, 0.0141], ["C", 0.499, 0.3322, 0.0142], ["C", 0.6653, 0.6649, 0.0136], ["C", 0.8325, 0.9987, 0.0142], ["C", 0.6652, 0.1643, 0.0138], ["C", 0.8313, 0.4977, 0.0141], ["C", 0.9985, 0.8321, 0.0134], ["C", 0.999, 0.3323, 0.0129], ["Si", 0.1662, 0.6664, 0.0572], ["Si", 0.3332, 0.9998, 0.057], ["Si", 0.1669, 0.1668, 0.057], ["Si", 0.3327, 0.4997, 0.0569], ["Si", 0.5, 0.8333, 0.0571], ["Si", 0.4997, 0.3331, 0.0571], ["Si", 0.6664, 0.6662, 0.0569], ["Si", 0.8332, 0.9997, 0.0571], ["Si", 0.6664, 0.1659, 0.0571], ["Si", 0.8328, 0.4996, 0.0571], ["Si", 0.9996, 0.833, 0.0569], ["Si", 0.9999, 0.3332, 0.0567], ["C", 0.1667, 0.5, 0.0716], ["C", 0.3333, 0.8333, 0.0716], ["C", 0.1667, 1.0, 0.0716], ["C", 0.3333, 0.3333, 0.0716], ["C", 0.5, 0.6667, 0.0716], ["C", 0.5, 0.1667, 0.0716], ["C", 0.6667, 0.5, 0.0716], ["C", 0.8333, 0.8333, 0.0716], ["C", 0.6667, 1.0, 0.0716], ["C", 0.8333, 0.3333, 0.0716], ["C", 0.0, 0.6667, 0.0716], ["C", 0.0, 0.1667, 0.0716], ["Si", 0.1667, 0.5, 0.1147], ["Si", 0.3333, 0.8333, 0.1147], ["Si", 0.1667, 1.0, 0.1147], ["Si", 0.3333, 0.3333, 0.1147], ["Si", 0.5, 0.6667, 0.1147], ["Si", 0.5, 0.1667, 0.1147], ["Si", 0.6667, 0.5, 0.1147], ["Si", 0.8333, 0.8333, 0.1147], ["Si", 0.6667, 1.0, 0.1147], ["Si", 0.8333, 0.3333, 0.1147], ["Si", 0.0, 0.6667, 0.1147], ["Si", 0.0, 0.1667, 0.1147], ["C", 0.1667, 0.6667, 0.1291], ["C", 0.3333, 0.0, 0.1291], ["C", 0.1667, 0.1667, 0.1291], ["C", 0.3333, 0.5, 0.1291], ["C", 0.5, 0.8333, 0.1291], ["C", 0.5, 0.3333, 0.1291], ["C", 0.6667, 0.6667, 0.1291], ["C", 0.8333, 0.0, 0.1291], ["C", 0.6667, 0.1667, 0.1291], ["C", 0.8333, 0.5, 0.1291], ["C", 0.0, 0.8333, 0.1291], ["C", 0.0, 0.3333, 0.1291], ["Si", 0.1667, 0.6667, 0.1721], ["Si", 0.3333, 0.0, 0.1721], ["Si", 0.1667, 0.1667, 0.1721], ["Si", 0.3333, 0.5, 0.1721], ["Si", 0.5, 0.8333, 0.1721], ["Si", 0.5, 0.3333, 0.1721], ["Si", 0.6667, 0.6667, 0.1721], ["Si", 0.8333, 0.0, 0.1721], ["Si", 0.6667, 0.1667, 0.1721], ["Si", 0.8333, 0.5, 0.1721], ["Si", 0.0, 0.8333, 0.1721], ["Si", 0.0, 0.3333, 0.1721], ["C", 1.0, 0.5, 0.1863], ["C", 0.1667, 0.8333, 0.1863], ["C", 0.0, 0.0, 0.1863], ["C", 0.1667, 0.3333, 0.1863], ["C", 0.3333, 0.6667, 0.1863], ["C", 0.3333, 0.1667, 0.1863], ["C", 0.5, 0.5, 0.1863], ["C", 0.6667, 0.8333, 0.1863], ["C", 0.5, 1.0, 0.1863], ["C", 0.6667, 0.3333, 0.1863], ["C", 0.8333, 0.6667, 0.1863], ["C", 0.8333, 0.1667, 0.1863], ["Si", 1.0, 0.5, 0.2294], ["Si", 0.1667, 0.8333, 0.2294], ["Si", 0.0, 0.0, 0.2294], ["Si", 0.1667, 0.3333, 0.2294], ["Si", 0.3333, 0.6667, 0.2294], ["Si", 0.3333, 0.1667, 0.2294], ["Si", 0.5, 0.5, 0.2294], ["Si", 0.6667, 0.8333, 0.2294], ["Si", 0.5, 1.0, 0.2294], ["Si", 0.6667, 0.3333, 0.2294], ["Si", 0.8333, 0.6667, 0.2294], ["Si", 0.8333, 0.1667, 0.2294], ["C", 0.1667, 0.6667, 0.2438], ["C", 0.3333, 0.0, 0.2438], ["C", 0.1667, 0.1667, 0.2438], ["C", 0.3333, 0.5, 0.2438], ["C", 0.5, 0.8333, 0.2438], ["C", 0.5, 0.3333, 0.2438], ["C", 0.6667, 0.6667, 0.2438], ["C", 0.8333, 0.0, 0.2438], ["C", 0.6667, 0.1667, 0.2438], ["C", 0.8333, 0.5, 0.2438], ["C", 0.0, 0.8333, 0.2438], ["C", 0.0, 0.3333, 0.2438], ["H", 0.1667, 0.6667, 0.2682], ["H", 0.3333, 0.0, 0.2682], ["H", 0.1667, 0.1667, 0.2682], ["H", 0.3333, 0.5, 0.2682], ["H", 0.5, 0.8333, 0.2682], ["H", 0.5, 0.3333, 0.2682], ["H", 0.6667, 0.6667, 0.2682], ["H", 0.8333, 0.0, 0.2682], ["H", 0.6667, 0.1667, 0.2682], ["H", 0.8333, 0.5, 0.2682], ["H", 0.0, 0.8333, 0.2682], ["H", 0.0, 0.3333, 0.2682], ["O", 0.8449, 0.1728, 0.6648], ["O", 0.0123, 0.6002, 0.8435], ["O", 0.3523, 0.8275, 0.8526], ["O", 0.0016, 0.5022, 0.6622], ["O", 0.8306, 0.6595, 0.962], ["O", 0.6302, 0.1136, 0.9063], ["Mg", 0.9998, 0.8309, 0.6833], ["Hf", 0.9556, 0.6172, 0.93], ["O", 0.5503, 0.7786, 0.7818], ["O", 0.8745, 0.5278, 0.7745], ["O", 0.5638, 0.2663, 0.7744], ["O", 0.0031, 0.0083, 0.962], ["Hf", 0.9047, 0.3891, 0.8648], ["O", 0.1832, 0.5002, 0.7094], ["O", 0.3293, 0.6786, 0.9628], ["O", 0.9205, 0.8874, 0.7203], ["O", 0.2642, 0.8036, 0.7838], ["Hf", 0.9074, 0.8871, 0.8749], ["O", 0.2393, 0.5269, 0.7802], ["Hf", 0.5369, 0.6091, 0.7603], ["O", 0.338, 0.1609, 0.6606], ["O", 0.2605, 0.3269, 0.732], ["O", 0.0876, 0.2331, 0.7855], ["Hf", 0.5213, 0.1786, 0.9325], ["O", 0.9725, 0.8132, 0.9138], ["Hf", 0.5609, 0.9976, 0.8661], ["O", 0.4949, 0.9947, 0.9611], ["Mg", 0.0935, 0.2408, 0.8697], ["O", 0.6715, 0.8538, 0.6638], ["O", 0.1682, 0.8315, 0.9617], ["Hf", 0.86, 0.6626, 0.7447], ["O", 0.1626, 0.1705, 0.9087], ["O", 0.9325, 0.3612, 0.7322], ["O", 0.6763, 0.9472, 0.7224], ["O", 0.4582, 0.638, 0.7163], ["O", 0.0638, 0.3595, 0.8378], ["O", 0.336, 0.8167, 0.716], ["O", 0.4722, 0.1277, 0.8508], ["O", 0.8153, 0.5013, 0.7119], ["Mg", 0.761, 0.3307, 0.7548], ["Mg", 0.6641, 0.9795, 0.935], ["Hf", 0.1094, 0.3731, 0.7493], ["O", 0.3565, 0.0671, 0.7261], ["O", 0.6544, 0.3178, 0.9628], ["Mg", 0.6724, 0.996, 0.7702], ["O", 0.6713, 0.6205, 0.7276], ["Hf", 0.0067, 0.0271, 0.763], ["O", 0.8286, 0.1537, 0.9618], ["O", 0.982, 0.1482, 0.7288], ["O", 0.6905, 0.7155, 0.8942], ["O", 0.4867, 0.487, 0.9625], ["Hf", 0.4807, 0.16, 0.6903], ["Hf", 0.6226, 0.207, 0.8133], ["O", 0.0647, 0.7426, 0.7196], ["Mg", 0.7949, 0.797, 0.9365], ["Hf", 0.2533, 0.4014, 0.815], ["O", 0.22, 0.0791, 0.7695], ["Hf", 0.8603, 0.0139, 0.6964], ["O", 0.8371, 0.9796, 0.7883], ["O", 0.9469, 0.0582, 0.8513], ["O", 0.3359, 0.1671, 0.9612], ["O", 0.6169, 0.8532, 0.848], ["O", 0.7777, 0.205, 0.7861], ["Hf", 0.3914, 0.7708, 0.8112], ["O", 0.419, 0.4169, 0.7823], ["Hf", 0.5084, 0.8245, 0.6956], ["O", 0.8354, 0.75, 0.8394], ["Mg", 0.1566, 0.7724, 0.8663], ["O", 0.337, 0.6762, 0.6624], ["Mg", 0.6649, 0.519, 0.6882], ["O", 0.328, 0.0, 0.9121], ["O", 0.8302, 0.6715, 0.6622], ["O", 0.6647, 0.3336, 0.662], ["O", 0.1495, 0.6874, 0.9073], ["O", 0.5353, 0.9888, 0.8077], ["Hf", 0.3458, 0.365, 0.9316], ["O", 0.9887, 0.9931, 0.6624], ["O", 0.8425, 0.9887, 0.9124], ["O", 0.4546, 0.2883, 0.9057], ["O", 0.995, 0.5099, 0.9623], ["O", 0.7193, 0.6541, 0.7846], ["Hf", 0.1667, 0.6643, 0.6919], ["O", 0.4822, 0.3432, 0.7092], ["Hf", 0.3347, 0.4407, 0.6933], ["Mg", 0.905, 0.16, 0.817], ["O", 0.7528, 0.1793, 0.8482], ["O", 0.1858, 0.3388, 0.6614], ["O", 0.7411, 0.4086, 0.8338], ["O", 0.6674, 0.8347, 0.9625], ["O", 0.394, 0.5923, 0.8353], ["Hf", 0.5053, 0.6782, 0.8791], ["O", 0.8491, 0.4714, 0.8991], ["O", 0.6595, 0.2024, 0.7146], ["O", 0.5023, 0.508, 0.6615], ["O", 0.1563, 0.8154, 0.6615], ["O", 0.2717, 0.2666, 0.847], ["Hf", 0.8385, 0.3447, 0.6926], ["O", 0.4981, 0.9977, 0.6639], ["O", 0.1659, 0.3223, 0.9608], ["O", 0.9849, 0.2997, 0.8976], ["O", 0.1296, 0.9442, 0.8644], ["Hf", 0.3197, 0.8092, 0.9326], ["Mg", 0.721, 0.8084, 0.8135], ["Hf", 0.8613, 0.6011, 0.8163], ["O", 0.0115, 0.8325, 0.7715], ["Hf", 0.3933, 0.2541, 0.7522], ["O", 0.4921, 0.8336, 0.9047], ["Mg", 0.1483, 0.9856, 0.9363], ["Hf", 0.3091, 0.1322, 0.8727], ["O", 0.3572, 0.5027, 0.9014], ["Hf", 0.2136, 0.888, 0.7516], ["Hf", 0.9837, 0.1762, 0.9319]]}, "definitions": "The barrier for holes is the channel's valence edge less the insulator's, and that for electrons is the insulator's conduction edge less the channel's. By our own rule, the glass's valence edge passes over one filled level for every 20 anions, which in oxides usually puts it 0.2 to 0.7 eV under the highest, and with nitrogen can put it further. Its conduction edge passes over up to as many empty levels that are spread over fewer than ten atoms.", "run_times": ["r²SCAN and HSE06 on the channel's crystal (8 atoms): 8 s on 16 vCPUs (Intel Xeon).", "melt, quench and vibrations of the glass with PET-MAD, 6 runs (108 atoms): 838 to 2,374 s each on 4 vCPUs (AMD EPYC, Intel Xeon).", "r²SCAN relaxation of the glass in the DFT code, 6 runs (108 atoms): 96 to 877 s each on 16 vCPUs (AMD EPYC).", "levels of the glass in the DFT code, once with HSE06 and twice with dielectric-dependent PBE0, 6 runs (108 atoms): 447 to 866 s each on 16 vCPUs (AMD EPYC).", "melt and quench of the insulator on the channel with PET-MAD, 10 runs (280 atoms): 1,397 to 1,761 s each on 16 vCPUs (AMD EPYC).", "r²SCAN relaxation of the stack in the DFT code, 10 runs (376 atoms): 265 to 769 s each on 16 vCPUs (AMD EPYC, Intel Xeon)."]}